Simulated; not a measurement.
{"formula": "BaNi2Ge2", "space_group": "Cmcm", "property": "relaxed structure and formation energy", "method": {"name": "r²SCAN", "program": "dft", "known_error": "On alloys and other crystals with few anions or none in our tests, it missed measured formation enthalpies by 0.05 eV per atom and volumes by 1.5% on average. Its competing phases and elements may have used any of our builds. Put on one zero, their energies agreed within 0.13 meV per atom in nine of ten, but about one magnetic run in fifty ended in another state."}, "notes": ["A learned potential took the relaxation's first steps, and DFT finished it. No distortion of lower symmetry was looked for, except any that an order of spins or orbitals brings, so the crystal may be unstable against one.", "The hull is built from a list of measured and predicted phases of these elements, in the same method. Most of those were relaxed by a learned potential and then loosely by DFT, which in a few left the potential's cell as it was.", "In our tests the cohesive energies of 22 transition metals missed by 0.4 eV per atom on average, and a compound carries its elements' errors in proportion.", "The states at the Fermi level are averaged over about 0.1 eV.", "The formation energy is relative to bcc Ba, ferromagnetic fcc Ni and diamond Ge."], "values": {"formation_energy_eV_per_atom": -0.522, "energy_above_hull_meV_per_atom": 0, "cohesive_energy_eV_per_atom": 4.34, "band_gap_eV": 0.0, "states_at_fermi_level_per_eV_per_atom": 0.32, "unenhanced_sommerfeld_coefficient_mJ_per_K2_per_mol_of_atoms": 0.75, "density_g_per_cm3": 6.47, "volume_Å3_per_atom": 20.53, "magnetic_order": "none", "dimensions_of_bonding": 3, "is_polar": false, "nearest_neighbours_Å": {"Ni–Ge": 2.31, "Ba–Ge": 3.34}, "neighbours": {"Ba": "10 Ge at 3.34 to 3.83 Å and 4 Ni at 3.35 Å [4 more Ni at 3.80 Å]", "Ni": "4 Ge (2 at 2.31 and 2 at 2.37 Å), 3 Ni (1 at 2.66 and 2 at 2.83 Å) and 2 Ba at 3.35 Å", "Ge": "4 Ni (2 at 2.31 and 2 at 2.37 Å), 1 Ge at 2.73 Å and 5 Ba at 3.34 to 3.83 Å [3 more Ge at 3.73 to 3.78 Å]"}, "lowest_mixture_of_other_formulas": [{"formula": "Ba2Ni5Ge4", "space_group": "C2/m", "share_of_atoms": 0.88, "formation_energy_eV_per_atom": -0.473, "structure_is_from": "the Materials Project"}, {"formula": "BaGe2", "space_group": "Pnma", "share_of_atoms": 0.12, "formation_energy_eV_per_atom": -0.631, "structure_is_from": "the Materials Project"}], "energy_above_that_mixture_meV_per_atom": -30}, "structure": {"cell": {"a": 6.533, "b": 5.517, "c": 11.392}, "sites": [["Ba", "4c", 0, 0.2087, 0.25], ["Ni", "8e", 0.2033, 0, 0], ["Ge", "8f", 0, 0.306, 0.5741]], "relaxed_in": "r²SCAN", "before_relaxation": {"source": "a calculated one from the Open Quantum Materials Database", "space_group": "Cmcm", "cell": {"a": 6.572, "b": 5.611, "c": 11.316}, "sites": [["Ba", "4c", 0, 0.2104, 0.25], ["Ni", "8e", 0.2037, 0, 0], ["Ge", "8f", 0, 0.3047, 0.5766]]}}, "notes_on_the_results": {"notes": ["An estimate puts this formula's other structure higher. It rests on a stored DFT result in the DFT code's r²SCAN+rVV10, shifted by a fit to the scale of the DFT code's r²SCAN. Only the shift depends on a structure that a learned potential relaxed. The nearest is in space group I4/mmm, and is estimated to lie about 25 meV per atom higher.", "The relaxed crystal is itself among the listed phases, one built by analogy with a form of BaNi₂Si₂.", "No lower state came from starting with parallel or opposed spins."]}, "run_times": {"relaxation_and_ground_state": ["The learned potential PET-OMat, first guess at the structure, which DFT may not use (10 atoms): 12 s on 4 vCPUs (AMD EPYC).", "r²SCAN single point, 8 runs (10 atoms): from 19 s (192 k-points, light settings) to 55 s (192 k-points, spin-polarised, light settings) on 4 vCPUs (Intel Xeon), summing to 4.9 min.", "r²SCAN single point, 3 runs (spin-polarised, light settings): from 12 s to 33 s (both of those: 20 atoms, 96 k-points) on 16 vCPUs, summing to 59 s.", "r²SCAN relaxation (10 atoms, 216 k-points, 6 steps): 20 s on 16 vCPUs (Intel Xeon).", "r²SCAN single point with band energies (10 atoms, 216 k-points, bands at 196 k-points): 24 s on 16 vCPUs (Intel Xeon).", "Together these used 48 vCPU-minutes."]}}